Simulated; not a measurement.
{"formula": "LaCuGaAl2", "space_group": "Imm2", "property": "relaxed structure and formation energy", "method": {"name": "r²SCAN", "program": "dft", "known_error": "On alloys and other crystals with few anions or none in our tests, it missed measured formation enthalpies by 0.05 eV per atom and volumes by 1.5% on average. Its competing phases and elements may have used any of our builds. Put on one zero, their energies agreed within 0.13 meV per atom in nine of ten, but about one magnetic run in fifty ended in another state."}, "notes": ["A learned potential took the relaxation's first steps, and DFT finished it. No distortion of lower symmetry was looked for, except any that an order of spins or orbitals brings, so the crystal may be unstable against one.", "The hull is built from a list of measured and predicted phases of these elements, in the same method. Most of those were relaxed by a learned potential and then loosely by DFT, which in a few left the potential's cell as it was.", "In our tests the cohesive energies of 22 transition metals missed by 0.4 eV per atom on average, and a compound carries its elements' errors in proportion.", "The states at the Fermi level are averaged over about 0.1 eV.", "A label such as Al1 counts that element's sites, in the structure's order.", "The formation energy is relative to double hcp La, fcc Cu, α-Ga and fcc Al.", "Our list of phases has no other structure of this formula, so none was compared."], "structure": {"cell": {"a": 4.269, "b": 4.299, "c": 10.56}, "sites": [["La", "2a", 0, 0, 0], ["Cu", "2a", 0, 0, 0.3679], ["Ga", "2b", 0, 0.5, 0.2504], ["Al", "2a", 0, 0, 0.5978], ["Al", "2b", 0, 0.5, 0.752]], "relaxed_in": "r²SCAN", "before_relaxation": {"source": "a calculated one from the Alexandria database", "space_group": "Imm2", "cell": {"a": 4.286, "b": 4.319, "c": 10.617}, "sites": [["La", "2a", 0, 0, 0], ["Cu", "2a", 0, 0, 0.3692], ["Ga", "2b", 0, 0.5, 0.2508], ["Al", "2a", 0, 0, 0.5974], ["Al", "2b", 0, 0.5, 0.7519]]}}, "values": {"formation_energy_eV_per_atom": -0.529, "energy_above_hull_meV_per_atom": 33, "cohesive_energy_eV_per_atom": 4.1, "band_gap_eV": 0.0, "states_at_fermi_level_per_eV_per_atom": 0.28, "unenhanced_sommerfeld_coefficient_mJ_per_K2_per_mol_of_atoms": 0.66, "density_g_per_cm3": 5.59, "volume_Å3_per_atom": 19.38, "magnetic_order": "none", "dimensions_of_bonding": 3, "is_polar": true, "nearest_neighbours_Å": {"Cu–Al": 2.43, "Cu–Ga": 2.48, "La–Al": 3.2}, "neighbours": {"La": "8 Al (4 at 3.20, 2 at 3.39 and 2 at 3.41 Å), 4 Cu at 3.33 Å and 4 Ga (2 at 3.39 and 2 at 3.41 Å)", "Cu": "3 Al (1 at 2.43 and 2 at 2.46 Å), 2 Ga at 2.48 Å and 4 La at 3.33 Å", "Ga": "2 Cu at 2.48 Å, 6 Al (2 at 2.67 and 4 at 3.03 Å) and 4 La (2 at 3.39 and 2 at 3.41 Å) [distorted cuboctahedron]", "Al1": "1 Cu at 2.43 Å, 2 Ga at 2.67 Å, 2 Al at 2.70 Å and 4 La at 3.20 Å", "Al2": "2 Cu at 2.46 Å, 2 Al at 2.70 Å, 4 Ga at 3.03 Å and 4 La (2 at 3.39 and 2 at 3.41 Å) [distorted cuboctahedron]"}, "lowest_mixture_of_other_formulas": [{"formula": "LaCuAl3", "space_group": "I4mm", "share_of_atoms": 0.4, "formation_energy_eV_per_atom": -0.513, "structure_is_from": "the Materials Project"}, {"formula": "LaCu6Al5", "space_group": "Fddd", "share_of_atoms": 0.24, "formation_energy_eV_per_atom": -0.406, "structure_is_by_analogy": true}, {"formula": "LaGa2Al", "space_group": "C2/m", "share_of_atoms": 0.24, "formation_energy_eV_per_atom": -0.667, "structure_is_by_analogy": true}, {"formula": "LaGa2", "space_group": "P6/mmm", "share_of_atoms": 0.12, "formation_energy_eV_per_atom": -0.819, "structure_is_from": "the Materials Project"}], "energy_above_that_mixture_meV_per_atom": 33}, "notes_on_the_results": {"notes": ["No lower state came from starting with parallel or opposed spins."]}, "run_times": {"relaxation_and_ground_state": ["The learned potential PET-MAD, first guess at the structure, which DFT may not use (5 atoms): 10 s on 4 vCPUs (AMD EPYC).", "r²SCAN single point, 9 runs: from 7 s (5 atoms, 320 k-points, light settings) to 25 s (10 atoms, 160 k-points, spin-polarised, light settings) on 4 vCPUs (AMD EPYC), summing to 1.9 min.", "r²SCAN single point, 3 runs (10 atoms, spin-polarised, light settings): from 10 s (256 k-points) to 13 s (216 k-points) on 16 vCPUs (AMD EPYC), summing to 33 s.", "r²SCAN relaxation (5 atoms, 432 k-points, 6 steps): 21 s on 4 vCPUs (AMD EPYC).", "r²SCAN relaxation (5 atoms, 864 k-points, 4 steps): 11 s on 16 vCPUs (AMD EPYC).", "r²SCAN single point with band energies (5 atoms, 480 k-points, bands at 348 k-points): 24 s on 4 vCPUs (AMD EPYC).", "Together these used 23 vCPU-minutes."]}}